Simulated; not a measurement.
{"formula": "VCr4Al", "space_group": "P4/mmm", "property": "electric field gradients and quadrupole couplings", "method": {"name": "r²SCAN", "program": "dft", "known_error": "In our tests on 74 crystals, none a known magnet or with a U, 83 quadrupole couplings lay typically 10% from the measured ones, but small ones can be far off, and in four salts with nearly degenerate d orbitals Fe's Mössbauer splittings were mostly 1.6 to 3 times too large."}, "notes": ["The gradients are for atoms at rest. Vzz is the tensor's principal value of largest size. A coupling is the size of eQVzz/h, for the isotope's tabulated quadrupole moment Q (Stone, IAEA, INDC(NDS)-0833, 2021). A site's number counts its element's sites in the structure's order.", "The gradients are those of the magnetic state, whose order, uneven filling of the orbitals or slight distortion can give a site a gradient or an asymmetry that the structure's symmetry forbids. Where it makes a site's atoms differ, the largest is given. An NQR line leaves out the hyperfine field of that order, which would split it.", "The remaining notes are on the crystal's structure and ground state.", "r²SCAN puts the magnetic metals Cr, Fe and Co too low in energy beside many of their compounds, so one that has been made can seem unstable, most of all where that element is among its competing phases.", "r²SCAN can give a metal moments that are too large, or that the real one lacks, and can choose the wrong order.", "r²SCAN's large moments on Cr made several metals' volumes over 5% too large in our tests."], "caution": "Some of these results are doubtful; see the notes after them.", "structure": {"cell": {"a": 2.98, "c": 8.987}, "sites": [["V", "1a", 0, 0, 0], ["Cr", "2g", 0, 0, 0.3234], ["Cr", "2h", 0.5, 0.5, 0.1686], ["Al", "1d", 0.5, 0.5, 0.5]], "relaxed_in": "r²SCAN", "starting_structure": "a calculated one from the Alexandria database"}, "values": {"sites": {"V": {"Vzz_1e21_V_per_m2": 0.65, "asymmetry": 0.0, "isotope": "51V", "quadrupole_coupling_size_MHz": 0.814, "highest_NQR_line_MHz": 0.175}, "Cr1": {"Vzz_1e21_V_per_m2": -0.88, "asymmetry": 0.0, "isotope": "53Cr", "quadrupole_coupling_size_MHz": 3.19, "highest_NQR_line_MHz": 1.59}, "Cr2": {"Vzz_1e21_V_per_m2": 0.79, "asymmetry": 0.0, "isotope": "53Cr", "quadrupole_coupling_size_MHz": 2.86, "highest_NQR_line_MHz": 1.43}, "Al": {"Vzz_1e21_V_per_m2": -0.45, "asymmetry": 0.0, "Vzz_axis": "along c", "isotope": "27Al", "quadrupole_coupling_size_MHz": 1.61, "highest_NQR_line_MHz": 0.484}}}, "ground_state": {"method": "r²SCAN", "program": "dft", "energy_above_hull_meV_per_atom": 65, "magnetic_order": "ferrimagnetic"}, "notes_on_the_results": {"notes": ["By Löwdin's projections, Al's p orbital along the axis of Vzz holds 0.93 electrons, and the two across it 0.82 each on average. These counts move charge from anions to cations, so they compare only between sites with like neighbours, and to about 0.03 electron. In our tests an imbalance of under 0.2 electron followed the gradient poorly.", "At V, Cr1 and Cr2, a coarser mesh of k-points may change the gradient by up to a quarter, or by 0.04 × 10²¹ V/m² where it is small."]}, "run_times": {"this_property": ["r²SCAN single point with electric field gradients, 2 runs (6 atoms, spin-polarised): 35 s (2,250 k-points) and 40 s (4,800 k-points) on 16 vCPUs.", "r²SCAN single point (6 atoms, 1,152 k-points, spin-polarised): 51 s on 4 vCPUs (AMD EPYC).", "Together these used 23 vCPU-minutes."]}}